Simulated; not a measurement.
{"formula": "TiPd4Au", "space_group": "Cmme", "property": "optical response and colour of a metal", "method": {"name": "r²SCAN", "program": "dft", "known_error": "In our tests on 21 metals, its reflectance near 633 nm missed the measured one by 4 percentage points in the median, but by 19 to 28 in copper, TiN and AuAl₂, and in an earlier test by 38 in VN."}, "notes": ["The spectrum is that of independent particles, without local fields or spin–orbit coupling. The free electrons' damping isn't calculated, but taken as 0.1 eV. The transitions between bands are smeared by 0.1 eV, and their lifetimes, which would smooth peaks and dips, are left out.", "A reflectance is a flat surface's at normal incidence, and the colour is that of its mirror reflection in daylight. They and ε are means over polarisations. The film is free-standing and has that mean ε, and the sunlight is AM1.5G. The sphere is far smaller than the wavelength, and a value for a range is a mean over photon energy.", "The lowest plasmon is taken as the first energy at which ε₁ rises through zero with an ε₂ under 2, or under 5 if that zero is sharp."], "structure": {"cell": {"a": 5.625, "b": 7.82, "c": 8.337}, "sites": [["Ti", "4g", 0, 0.25, 0.1777], ["Pd", "4a", 0.25, 0, 0], ["Pd", "4g", 0, 0.25, 0.4926], ["Pd", "8l", 0.25, 0, 0.3316], ["Au", "4g", 0, 0.25, 0.8347]], "relaxed_in": "r²SCAN", "starting_structure": "a calculated one from the Alexandria database"}, "values": {"unscreened_plasma_energy_of_free_electrons_eV": 2.95, "least_unscreened_plasma_energy_over_polarisations_eV": 2.11, "polarisation_of_plasmon_and_onset": "along a", "lowest_plasmon_eV": null, "interband_onset_eV": null, "reflectance_percent": {"450 nm": 64, "550 nm": 67, "633 nm": 62, "650 nm": 62}, "permittivity_at_633_nm": {"ε1": 4.3, "ε2": 37}, "interband_ε2": {"0.5 eV": 68, "0.75 eV": 59, "1 eV": 43, "1.25 eV": 41, "1.5 eV": 41, "2 eV": 38, "3 eV": 19, "5 eV": 5.0}, "colour_CIELAB": {"L*": 85, "a*": -2, "b*": 1, "C*": 2}, "sunlight_absorbed_by_an_opaque_piece_percent": 36, "daylight_through_a_10_nm_film_percent": 11, "width_of_hyperbolic_range_eV": 0.0, "absorption_of_a_small_sphere_in_water_um2_per_um3": {"400 to 700 nm": 9.6, "700 to 1350 nm": 3.2}, "mean_interband_ε2_from_800_to_2500_nm": 49}, "ground_state": {"method": "r²SCAN", "program": "dft", "energy_above_hull_meV_per_atom": 50, "magnetic_order": "none"}, "notes_on_the_results": {"notes": ["The free electrons' plasma energy is 2.95 eV (3.5 along a, 3.1 along b and 2.1 along c). The plasmon is given for light polarised along a, where the crystal conducts best. That polarisation's ε₁ first rises through zero at 0.43 eV, but with an ε₂ of 75 that is too damped to count as a plasmon. That polarisation has no plasmon up to 24 eV.", "For light polarised along a, the ε₂ of the transitions between bands is already over 1 at 0.3 eV, the lowest energy that is looked at, so no onset is given.", "At 633 nm, by axis, ε is −6.8 + 31i along a, 9.2 + 33i along b and 11 + 46i along c. Depending on the polarisation, it reflects 64% along a, 58% along b and 64% along c, a contrast of 6 points.", "The absorption of a small sphere of it in water has no strong, clear peak between 0.5 and 5 eV, but rises to 106 μm² per μm³ by 5 eV. The sphere's plasmon needs ε₁ near −3.5 and a small ε₂.", "From 0.3 eV, the lowest energy that is looked at, to 1.05 eV, ε₁ is negative for one polarisation and positive for another, and that is the widest of several such stretches. But to count as hyperbolic it has to be larger in size than ε₂ in both, and no such range is 0.05 eV wide. Within that stretch it comes nearest at 0.80 eV, where ε is 4.0 + 66i along a, −15 + 60i along b and 19 + 39i along c."]}, "run_times": {"this_property": ["r²SCAN single point with independent-particle optics (12 atoms, 400 k-points, 100-point k-mesh for the optics, 211 bands, k·p interpolation between the k-points): 5.2 min on 4 vCPUs (Intel Xeon)."]}}